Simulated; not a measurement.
{"subject": "A step of wet etching: the Si–Si bond of SiH₂–Si on an edge of a ten-atom cage cut from silicon and capped with H, as on a (100) face, attacked in water by HO₂⁻, as an oxidant, with 3 further water molecules", "context": "The cluster is a free molecule that stands for one site of silicon, with no lattice to hold it. The etchant is met in the SC-1 clean. Clusters and etchants are crossed systematically, so this needn't be a workable etch, and one step's rate isn't a film's etch rate.", "cluster_smiles": "[SiH2]1[SiH]2[SiH2][SiH]3[SiH2][SiH]1[SiH2][SiH:2]([SiH2]2)[SiH2:1]3", "etchant_smiles": "[O-:3][OH:4]", "numbered_atoms": "1 is the centre, 2 leaves it, and 3 or an atom like it attacks, and parts from 4. Protons on N, O, S and halogens are free to move, so the names are of the starting forms.", "total_charge": -1, "method": {"search": "A learned potential (OrbMol-v2), with a correction for the solvent that we fitted to DFT, searched at random for the complexes, intermediates and saddles, with protons passing directly or by way of the other molecules. It kept only paths on which the named etchant breaks the named bond, though a water may bind the centre too, and which leave the cluster's other bonds whole. So an attack by another of the molecules, on another bond or on a capping group may be faster. Most of that search ran on a quicker network that we taught to copy the potential, which then refined the lowest. All structures are closed shells, so no path by way of radicals, or of the solid's own electrons and holes, was searched.", "structures_and_vibrations": "B3LYP-D4 in PySCF, in a C-PCM continuum of water with SMD's radii (but at least 2 Å for metals), then converged the lowest candidates, followed each saddle downhill to both its ends by relaxations in short steps, and gave the vibrations, by differences of its forces. Its basis is def2-SVP on H to F, and def2-TZVP on heavier atoms without the main groups' f functions, with diffuse functions on N, chalcogens and halogens. Every structure, vibration and energy here is from DFT or beyond. ", "energies": "Final energies are single points by PySCF, in the def2-TZVPD basis with density fitting, in SMD's continuum of water at 25 °C, with SMD18's radii for Br and I and at least 2 Å for each metal. Elements past Kr have def2's scalar-relativistic core potentials, and there is no other relativity, no spin–orbit coupling and no counterpoise correction. The second continuum is C-PCM, with 1.2 times the van der Waals radii (1.32 Å for H, and at least 2.4 Å for metals) and no surface tensions. The values in a vacuum are on the same structures. There most ions with two or more negative charges don't bind their last electrons, which only the basis holds in. CCSD(T) is a composite estimate of its basis limit in a vacuum, with ωB97M-V's solvation energy added: Hartree–Fock in quadruple zeta, MP2's correlation extrapolated from triple and quadruple zeta (both by PySCF), and Psi4's DLPNO-CCSD(T) less its local MP2 in triple zeta, with its normal cut-offs, but for a tight one on pairs and looser ones on triples. The bases are jun-cc-pV(n+d)Z for H, B to F and Al to Cl, cc-pwCVnZ for the d block, and aug-cc-pwCVnZ less its highest diffuse shell for the heavier p block, with core potentials from Cu on. The d block's outer cores and the heavier p block's d shells are correlated, and other cores are frozen. On 14 small reactions of ours, the local approximation was 0.014 eV (0.6% of their mean size) from canonical CCSD(T) on average, and at most 0.04 eV (3%), and bound every complex a little too weakly.", "charges_and_bond_orders": "Charges, Wiberg's bond orders (both in intrinsic atomic orbitals) and frontier levels are ωB97M-V's in SMD. Atoms are numbered by their lines in that point's own structure, and angles are in degrees.", "free_energies": "A free energy adds to each method's energy the zero-point and thermal terms of a rigid rotor and harmonic oscillator, with Grimme's free-rotor entropy for soft modes, at 1 mol/L. Each state is the lowest arrangement that was found for it, with no symmetry number or entropy of conformers, so values are for one bond. Changes of conformer and of hydrogen bonds, the moves of protons away from an intermediate's centre or within the reactants' and products' complexes, and a metal's uptake of water are all taken to be fast.", "barriers_and_rates": "The barrier is the largest rise in free energy along the path, from the separate reactants, their complex, or any intermediate that is reached before that rise's top. B3LYP-D4, with estimated thermal terms, judges which minima off the path are so reached. But where such a minimum seemed deep enough to raise the barrier, and its way in lay within about 30 kJ/mol of that top, ωB97M-V at 25 °C settles it for all methods. Every method's barrier is along the path that is lowest by ωB97M-V, which needn't be its own lowest. Rates are Eyring's, with no tunnelling or recrossing. The continuum is that of pure water at 25 °C at every temperature, which is a rough stand-in for a hot or concentrated bath, and its own entropy is counted in the energy. Bringing molecules together costs a gas's entropy here, so a barrier from the separate reactants probably grows too fast with temperature, by roughly 15 kJ/mol in 100 K, and these rates give no reliable activation energy."}, "known_errors": "These calculations missed their check against measurements, in every method. On 31 measured rates of molecules in water, ωB97M-V's barriers are 13 kJ/mol (17%) off on average, which is over a hundredfold in rate. It orders 49 of 53 clearly different pairs of molecules' rates rightly, but its differences are about as far off as the measured ones are large. Against 19 etch rates of Si, Ge and their compounds, each taken as one site's barrier, it's 27 kJ/mol (30%) off, and orders only 16 of 21 clear pairs rightly, so it doesn't predict selectivities. Its 22 activation energies are 30 kJ/mol (51%) too low on average. No molecule tested an oxidation, fluoride's attack on Si, or any bond of Si or Ge but Si–O, and nothing tested HfO₂, ZrO₂, a low-k film or any III–V compound but AlN. For Si–Si and Si–H bonds, ωB97M-V's barriers are 4 kJ/mol (5%) off on average against five etch rates of silicon, in baths with no oxidant. In our oxidations by peroxides, ωB97M-V is on average 14 kJ/mol (about 12% of the barrier) above CCSD(T) at 100 highest saddles whose O–O is over 1.7 Å, by up to 49, but on average level with it at 292 shorter ones. So a barrier with a long O–O is probably too high, and its choice between two mechanisms with unlike O–O lengths is unreliable. The products' complex is the lowest oxidised form that was found, which may lie further steps beyond the last saddle. In our own tests, three new searches in place of the one, with an earlier and less thorough way of following them up, moved 102 barriers by 4 kJ/mol (6%) on average, 13 of them by over 10, and by at most 26. Converging and vibrating the structures again in a triple-zeta basis on every atom moved 21 smaller cases' barriers by 1.2 kJ/mol (1.4%) on average, and by at most 4. The forces leave out the grid's response. Adding it, on a finer grid, moved 34 structures' free energies by 0.3 kJ/mol on average (0.4% of a typical barrier), and by at most 3.", "separate_reactants": {"about": "The zero of every level is the cluster alone at 1 mol/L, and the etchant together with its waters at 1 mol/L, each in the continuum. The etchant's waters are arranged as in a further search, for forms with fewer hydrogen bonds, whose softer vibrations lower the free energy. ", "cluster": {"centre": "Si10", "centre's_charge": 0.24, "centre's_neighbours": [{"atoms": "Si10–Si8", "group": "SiH(Si)(Si), which leaves", "length_ang": 2.347, "bond_order": 0.99, "charge": 0.03}, {"atoms": "Si10–Si4", "group": "SiH(Si)(Si)", "length_ang": 2.348, "bond_order": 0.99, "charge": 0.03, "angle_from_the_leaving_atom": 110}, {"atoms": "Si10–H25", "group": "H", "length_ang": 1.49, "bond_order": 0.96, "charge": -0.1, "angle_from_the_leaving_atom": 110}, {"atoms": "Si10–H26", "group": "H", "length_ang": 1.49, "bond_order": 0.96, "charge": -0.1, "angle_from_the_leaving_atom": 110}], "highest_filled_eV": -9.508, "lowest_empty_eV": 0.382}, "etchant_with_its_waters": {"molecules": "HO₂⁻ + 3 H₂O", "highest_filled_eV": -8.871, "imaginary_modes_counted_as_real_per_cm": ["54i"]}}, "mechanism": "oxidation in several steps", "lowest_path_found": [{"point": "the reactants' complex", "molecules": "Si₁₀H₁₆ + HO₂⁻ + 3 H₂O", "free_energy_at_25_C_kJ_per_mol": {"ωB97M-V": 39.4, "ωB97M-V in C-PCM": 38.1}, "energy_without_thermal_terms_by_ωB97M-V_kJ_per_mol": -34.3, "centre": "Si10", "centre's_charge": 0.24, "centre's_neighbours": [{"atoms": "Si10–Si8", "group": "SiH(Si)(Si), which leaves", "length_ang": 2.342, "bond_order": 0.99, "charge": 0.04}, {"atoms": "Si10–Si4", "group": "SiH(Si)(Si)", "length_ang": 2.342, "bond_order": 0.99, "charge": 0.04, "angle_from_the_leaving_atom": 110}, {"atoms": "Si10–H30", "group": "H", "length_ang": 1.494, "bond_order": 0.95, "charge": -0.12, "angle_from_the_leaving_atom": 107}, {"atoms": "Si10–H31", "group": "H", "length_ang": 1.483, "bond_order": 0.96, "charge": -0.1, "angle_from_the_leaving_atom": 113}]}, {"point": "saddle 1", "what": "Between the two ends of its descents, Si10–O11 forms.", "unstable_mode_per_cm": "78i", "that_mode_mostly_changes": ["Si10–O11"], "free_energy_at_25_C_kJ_per_mol": {"ωB97M-V": 45.8, "PBE0-D3(BJ)": 48.4, "r²SCAN-D4": 43.9, "ωB97M-V in C-PCM": 43.8}, "energy_without_thermal_terms_by_ωB97M-V_kJ_per_mol": -22.4, "centre": "Si10", "centre's_charge": 0.34, "centre's_neighbours": [{"atoms": "Si10–Si8", "group": "SiH(Si)(Si), which leaves", "length_ang": 2.389, "bond_order": 0.91, "charge": -0.02}, {"atoms": "Si10–Si4", "group": "SiH(Si)(Si)", "length_ang": 2.345, "bond_order": 0.98, "charge": 0.03, "angle_from_the_leaving_atom": 105}, {"atoms": "Si10–O11", "group": "O(O)", "length_ang": 2.495, "bond_order": 0.12, "charge": -0.55, "hydrogen_bonds_accepted": 2, "angle_from_the_leaving_atom": 174}, {"atoms": "Si10–H30", "group": "H", "length_ang": 1.484, "bond_order": 0.95, "charge": -0.12, "angle_from_the_leaving_atom": 102}, {"atoms": "Si10–H31", "group": "H", "length_ang": 1.488, "bond_order": 0.94, "charge": -0.13, "angle_from_the_leaving_atom": 99}]}, {"point": "intermediate 1", "what": "an adduct", "molecules": "Si₁₀H₁₇O₂⁻ + 3 H₂O", "free_energy_at_25_C_kJ_per_mol": {"ωB97M-V": 26.7, "PBE0-D3(BJ)": 30.5, "r²SCAN-D4": 24.2, "ωB97M-V in C-PCM": 19.8}, "energy_without_thermal_terms_by_ωB97M-V_kJ_per_mol": -47.8, "centre": "Si10", "centre's_charge": 0.57, "centre's_neighbours": [{"atoms": "Si10–Si8", "group": "SiH(Si)(Si), which leaves", "length_ang": 2.366, "bond_order": 0.91, "charge": -0.01}, {"atoms": "Si10–Si4", "group": "SiH(Si)(Si)", "length_ang": 2.547, "bond_order": 0.69, "charge": -0.13, "angle_from_the_leaving_atom": 95}, {"atoms": "Si10–O11", "group": "O(O)", "length_ang": 1.859, "bond_order": 0.41, "charge": -0.56, "hydrogen_bonds_accepted": 1, "angle_from_the_leaving_atom": 86}, {"atoms": "Si10–H30", "group": "H", "length_ang": 1.494, "bond_order": 0.9, "charge": -0.17, "angle_from_the_leaving_atom": 122}, {"atoms": "Si10–H31", "group": "H", "length_ang": 1.494, "bond_order": 0.89, "charge": -0.18, "angle_from_the_leaving_atom": 122}]}, {"point": "saddle 2", "what": "Between the two ends of its descents, Si8–O11 forms, Si10–Si8 breaks and O11–O12 breaks.", "unstable_mode_per_cm": "375i", "that_mode_mostly_changes": ["O11–O12", "Si8–O11"], "free_energy_at_25_C_kJ_per_mol": {"ωB97M-V": 58.3, "PBE0-D3(BJ)": 53.6, "r²SCAN-D4": 29.0, "ωB97M-V in C-PCM": 51.8}, "energy_without_thermal_terms_by_ωB97M-V_kJ_per_mol": -12.6, "centre": "Si10", "centre's_charge": 0.62, "centre's_neighbours": [{"atoms": "Si10–Si8", "group": "SiH(Si)(Si), which leaves", "length_ang": 2.53, "bond_order": 0.6, "charge": -0.06}, {"atoms": "Si10–Si4", "group": "SiH(Si)(Si)", "length_ang": 2.37, "bond_order": 0.92, "charge": -0.02, "angle_from_the_leaving_atom": 99}, {"atoms": "Si10–O11", "group": "O(O)", "length_ang": 1.755, "bond_order": 0.57, "charge": -0.56, "hydrogen_bonds_accepted": 1, "angle_from_the_leaving_atom": 71}, {"atoms": "Si10–H30", "group": "H", "length_ang": 1.508, "bond_order": 0.86, "charge": -0.19, "angle_from_the_leaving_atom": 91}, {"atoms": "Si10–H31", "group": "H", "length_ang": 1.539, "bond_order": 0.75, "charge": -0.25, "angle_from_the_leaving_atom": 160}], "other_changing_bonds": [{"atoms": "Si8–O11", "length_ang": 2.57, "bond_order": 0.14}, {"atoms": "O11–O12", "length_ang": 1.592, "bond_order": 0.85}]}, {"point": "the products' complex", "molecules": "Si₁₀H₁₇O₂⁻ + 3 H₂O", "free_energy_at_25_C_kJ_per_mol": {"ωB97M-V": -446.7, "PBE0-D3(BJ)": -425.6, "r²SCAN-D4": -443.6, "ωB97M-V in C-PCM": -451.0}, "energy_without_thermal_terms_by_ωB97M-V_kJ_per_mol": -520.9, "centre": "Si10", "centre's_charge": 0.89, "centre's_neighbours": [{"atoms": "Si10–Si8", "group": "SiH(O)(Si)(Si), which leaves", "length_ang": 4.73, "bond_order": 0, "charge": 0.74}, {"atoms": "Si10–Si4", "group": "SiH(Si)(Si)", "length_ang": 2.349, "bond_order": 0.94, "charge": -0.03}, {"atoms": "Si10–O14", "group": "OH", "length_ang": 1.649, "bond_order": 0.78, "charge": -0.93, "hydrogen_bonds_accepted": 1}, {"atoms": "Si10–H30", "group": "H", "length_ang": 1.488, "bond_order": 0.92, "charge": -0.16}, {"atoms": "Si10–H31", "group": "H", "length_ang": 1.491, "bond_order": 0.9, "charge": -0.18}]}], "barrier": {"at_25_C_kJ_per_mol": {"ωB97M-V": 58.3, "PBE0-D3(BJ)": 53.6, "r²SCAN-D4": 43.9, "LC-ωPBE-D3(BJ)": 86.8, "ωB97M-V in C-PCM": 51.8}, "range_over_the_methods_kJ_per_mol": 42.9, "that_range_as_percent_of_ωB97M-V's_barrier": 74, "by_ωB97M-V_it_runs": "from the separate reactants to saddle 2", "its_parts_by_ωB97M-V_kJ_per_mol": {"energy_in_a_vacuum": -107.6, "the_continuum": 95.0, "zero_point_energy": 8.7, "thermal_enthalpy": -2.4, "minus_T_times_entropy": 64.6}, "the_same_rise_by_the_structures'_B3LYP-D4_kJ_per_mol": 71.6}, "rates": [{"celsius": 25, "barrier_by_ωB97M-V_kJ_per_mol": 58.3, "log10_of_the_rate_per_second_with_1_mol_per_L_of_etchant": {"ωB97M-V": 2.6, "PBE0-D3(BJ)": 3.4, "r²SCAN-D4": 5.1, "LC-ωPBE-D3(BJ)": -2.4, "ωB97M-V in C-PCM": 3.7}, "log10_of_the_dilute_rate_constant_from_the_separate_reactants_by_ωB97M-V_L_per_mol_s": 2.6}, {"celsius": 80, "barrier_by_ωB97M-V_kJ_per_mol": 70.0, "log10_of_the_rate_per_second_with_1_mol_per_L_of_etchant": {"ωB97M-V": 2.5, "PBE0-D3(BJ)": 3.2, "r²SCAN-D4": 4.8, "LC-ωPBE-D3(BJ)": -1.7, "ωB97M-V in C-PCM": 3.5}}], "other_minima": [{"point": "intermediate 2", "what": "an intermediate with the bond whole", "molecules": "Si₁₀H₁₇O₂⁻ + 3 H₂O", "free_energy_at_25_C_kJ_per_mol": {"ωB97M-V": 31.6, "PBE0-D3(BJ)": 37.9, "r²SCAN-D4": 31.4, "ωB97M-V in C-PCM": 27.5}, "energy_without_thermal_terms_by_ωB97M-V_kJ_per_mol": -42.0, "centre": "Si10", "centre's_charge": 0.18, "centre's_neighbours": [{"atoms": "Si10–Si8", "group": "SiH(O)(Si)(Si), which leaves", "length_ang": 2.361, "bond_order": 0.93, "charge": 0.38}, {"atoms": "Si10–Si4", "group": "SiH(Si)(Si)", "length_ang": 2.352, "bond_order": 0.99, "charge": 0.03, "angle_from_the_leaving_atom": 113}, {"atoms": "Si10–H30", "group": "H", "length_ang": 1.494, "bond_order": 0.95, "charge": -0.12, "angle_from_the_leaving_atom": 108}, {"atoms": "Si10–H31", "group": "H", "length_ang": 1.494, "bond_order": 0.94, "charge": -0.12, "angle_from_the_leaving_atom": 116}]}], "net_reaction": {"about": "That bond's reaction with the neutral reagent, between separate molecules in the continuum with no explicit water, each at 1 mol/L but for water, which is pure. The path's own products may differ from these, as by taking up water. Against eight measured equilibria, ωB97M-V's net reactions are 28 kJ/mol (109%) too favourable for the four in which HF replaces a borate's OH, and 6 (47%) off on average for the rest.", "smiles": "OO + [SiH2]1[SiH]2[SiH2][SiH]3[SiH2][SiH]1[SiH2][SiH]([SiH2]2)[SiH2]3 >> O + O1[SiH2][SiH]2[SiH2][SiH]3[SiH2][SiH]1[SiH2][SiH]([SiH2]2)[SiH2]3", "free_energy_at_25_C_kJ_per_mol": {"ωB97M-V": -463.4, "PBE0-D3(BJ)": -438.4, "r²SCAN-D4": -453.0, "CCSD(T)": -468.3, "ωB97M-V in C-PCM": -465.5}, "energy_without_thermal_terms_by_ωB97M-V_kJ_per_mol": -477.6}, "other_saddles_or_held_points": {"about": "These are the structures' own B3LYP-D4 energies, with no thermal terms, above the reactants' complex. None is on the paths above.", "list": [{"between": ["the reactants' complex", "intermediate 2"], "is_a_saddle": true, "energy_kJ_per_mol": 9.6, "changing_bonds_ang": ["Si–O 2.51"]}, {"between": ["the products' complex", "intermediate 2"], "is_a_saddle": true, "energy_kJ_per_mol": 30.6, "changing_bonds_ang": ["Si–Si 2.48", "Si–O 2.47", "O–O 1.66"]}]}, "starts_in_the_search": 8974, "series": ["A bond on an edge of a ten-atom cage cut from silicon and capped with H, as on a (100) face, in which what changes is the centre's groups", "Si–Si bonds of a centre with H in cages cut from silicon, in which what changes is the site", "MH₂–M′ in a ten-atom cage, as on a (100) face, in which what changes is the elements", "SiH₂–Si on an edge of a ten-atom cage cut from silicon and capped with H, as on a (100) face with each etchant"], "structures_ang": {"the separate cluster": ["Si 2.608 -0.470 -0.555", "Si 1.339 -1.629 1.045", "Si -0.480 -2.666 -0.016", "Si -1.821 -1.046 -1.058", "Si -0.543 0.114 -2.649", "Si 1.279 1.159 -1.601", "Si 0.479 2.664 0.014", "Si -0.793 1.516 1.619", "Si 0.545 -0.113 2.651", "Si -2.605 0.468 0.556", "H 3.126 -1.426 -1.574", "H 3.776 0.179 0.103", "H 2.189 -2.660 1.708", "H -1.287 -3.418 0.986", "H 0.016 -3.638 -1.030", "H -2.979 -1.706 -1.727", "H -0.052 -0.833 -3.688", "H -1.392 1.138 -3.322", "H 2.089 1.896 -2.615", "H -0.364 3.701 -0.643", "H 1.624 3.352 0.674", "H -1.299 2.478 2.642", "H -0.253 -0.840 3.678", "H 1.694 0.539 3.339", "H -3.433 -0.253 1.562", "H -3.466 1.494 -0.097"], "the reactants' complex": ["Si -2.171 0.357 -3.177", "Si -0.367 -1.076 -3.636", "Si 1.654 0.066 -3.275", "Si 1.773 0.790 -1.041", "Si -0.040 2.239 -0.743", "Si -2.060 1.075 -0.942", "Si -2.224 -0.850 0.375", "Si -0.353 -2.217 0.037", "Si -0.460 -2.932 -2.200", "Si 1.710 -1.137 0.291", "O -0.173 0.840 1.917", "O -1.108 1.767 2.556", "O 2.008 0.257 4.876", "O -0.169 -1.051 3.694", "O 2.060 1.931 2.632", "H -3.449 -0.366 -3.434", "H -2.123 1.522 -4.106", "H -0.435 -1.535 -5.055", "H 2.795 -0.842 -3.587", "H 1.742 1.229 -4.203", "H 3.062 1.516 -0.842", "H 0.043 3.114 0.456", "H 0.003 3.180 -1.908", "H -3.212 1.990 -0.683", "H -3.376 -1.625 -0.191", "H -2.568 -0.604 1.795", "H -0.415 -3.417 0.923", "H -1.723 -3.685 -2.444", "H 0.674 -3.850 -2.507", "H 2.760 -2.063 -0.228", "H 2.044 -0.865 1.709", "H -1.048 2.554 1.986", "H 1.230 -0.267 4.576", "H 2.117 0.915 4.151", "H -1.022 -1.003 4.148", "H -0.211 -0.332 2.971", "H 1.183 1.511 2.309", "H 1.850 2.861 2.799"], "saddle 1": ["Si -1.442 0.974 -3.864", "Si -0.219 2.345 -2.402", "Si -1.041 2.045 -0.226", "Si -0.805 -0.190 0.454", "Si -1.964 -1.564 -1.058", "Si -1.184 -1.276 -3.250", "Si 1.089 -1.849 -3.277", "Si 2.236 -0.518 -1.723", "Si 2.036 1.702 -2.460", "Si 1.473 -0.739 0.530", "O 0.897 -0.831 2.955", "O 2.140 -1.112 3.672", "O -1.015 -1.961 4.337", "O -2.001 0.644 4.788", "O 0.395 1.620 3.690", "H -0.965 1.175 -5.261", "H -2.884 1.347 -3.825", "H -0.373 3.772 -2.811", "H -0.301 2.928 0.721", "H -2.477 2.442 -0.172", "H -1.468 -0.336 1.778", "H -1.811 -2.992 -0.659", "H -3.417 -1.238 -0.990", "H -1.963 -2.143 -4.184", "H 1.637 -1.672 -4.653", "H 1.225 -3.294 -2.933", "H 3.686 -0.881 -1.810", "H 2.822 2.612 -1.578", "H 2.561 1.873 -3.846", "H 1.791 -2.156 0.835", "H 2.390 0.226 1.195", "H 2.785 -0.550 3.207", "H -0.258 -1.577 3.783", "H -1.538 -2.489 3.716", "H -1.771 -0.304 4.664", "H -1.224 1.109 4.404", "H 0.605 0.683 3.357", "H 0.353 2.174 2.897"], "intermediate 1": ["Si -4.061 -1.434 0.334", "Si -3.527 -0.502 -1.751", "Si -1.953 -1.849 -2.845", "Si 0.016 -1.800 -1.563", "Si -0.581 -3.038 0.343", "Si -2.101 -1.755 1.583", "Si -1.105 0.336 1.944", "Si -0.568 1.441 -0.059", "Si -2.497 1.574 -1.394", "Si 1.252 0.386 -1.142", "O 2.200 1.949 -0.805", "O 3.579 1.854 -1.281", "O 4.859 0.513 0.735", "O 2.429 3.205 1.557", "O 3.123 0.894 2.824", "H -4.758 -2.739 0.140", "H -5.003 -0.543 1.071", "H -4.778 -0.311 -2.546", "H -2.536 -3.207 -3.073", "H -1.732 -1.265 -4.203", "H 0.953 -2.723 -2.303", "H 0.608 -3.285 1.216", "H -1.179 -4.382 0.078", "H -2.447 -2.380 2.896", "H -2.021 1.199 2.747", "H 0.132 0.154 2.761", "H -0.287 2.856 0.340", "H -3.458 2.503 -0.730", "H -2.153 2.186 -2.711", "H 1.464 0.494 -2.617", "H 2.245 -0.444 -0.396", "H 4.035 1.360 -0.547", "H 4.242 0.548 1.509", "H 4.908 -0.425 0.497", "H 3.220 3.760 1.485", "H 2.324 2.783 0.660", "H 2.336 0.327 2.799", "H 2.821 1.761 2.447"], "saddle 2": ["Si 0.343 3.313 -2.200", "Si 0.382 3.883 0.075", "Si 2.329 2.980 1.011", "Si 2.266 0.637 0.895", "Si 2.170 0.055 -1.378", "Si 0.285 0.978 -2.425", "Si -1.644 0.172 -1.362", "Si -1.470 0.576 0.941", "Si -1.451 2.919 1.173", "Si 0.534 -0.359 2.170", "O -0.435 -1.692 1.566", "O 0.098 -3.158 1.885", "O -2.969 -2.904 0.885", "O -2.023 -4.277 -1.379", "O 0.600 -3.895 -0.686", "H -0.856 3.908 -2.858", "H 1.544 3.873 -2.883", "H 0.377 5.370 0.221", "H 2.453 3.415 2.432", "H 3.526 3.504 0.290", "H 3.591 0.145 1.395", "H 2.128 -1.430 -1.526", "H 3.406 0.515 -2.076", "H 0.292 0.622 -3.876", "H -2.832 0.829 -1.986", "H -1.765 -1.285 -1.648", "H -2.787 0.183 1.541", "H -1.372 3.298 2.616", "H -2.707 3.534 0.647", "H 0.261 0.544 3.346", "H 1.437 -1.352 2.923", "H 0.871 -2.924 2.442", "H -2.687 -3.408 0.089", "H -2.164 -2.422 1.155", "H -1.057 -4.165 -1.190", "H -2.175 -5.233 -1.344", "H 0.497 -3.611 0.257", "H 1.004 -3.137 -1.135"], "the products' complex": ["Si 2.533 2.984 -0.228", "Si 2.867 0.867 -1.183", "Si 3.277 -0.590 0.607", "Si 1.533 -0.698 2.177", "Si 0.481 1.366 2.607", "Si 0.482 2.991 0.908", "Si -1.197 2.738 -0.711", "Si -1.118 0.634 -1.772", "Si 1.075 0.285 -2.589", "Si 0.140 -2.484 1.555", "O -3.134 -0.079 1.358", "O -1.648 -0.553 -0.805", "O -3.672 -2.055 -1.669", "O -0.219 -2.482 -0.055", "O -2.048 -4.298 -1.173", "H 3.657 3.291 0.703", "H 2.517 4.042 -1.278", "H 4.111 0.902 -2.010", "H 3.552 -1.969 0.110", "H 4.519 -0.114 1.282", "H 2.142 -1.106 3.481", "H -0.918 1.113 3.059", "H 1.193 1.971 3.771", "H 0.308 4.308 1.593", "H -2.531 2.983 -0.092", "H -0.977 3.821 -1.717", "H -1.959 0.753 -3.010", "H 1.255 -1.130 -3.030", "H 1.242 1.135 -3.808", "H 0.886 -3.743 1.828", "H -1.097 -2.501 2.387", "H -2.547 -0.227 0.565", "H -2.939 -1.453 -1.346", "H -4.387 -1.944 -1.025", "H -2.550 0.302 2.031", "H -0.784 -1.679 -0.389", "H -2.716 -3.605 -1.377", "H -1.326 -3.778 -0.757"], "intermediate 2": ["Si -1.506 -1.726 3.295", "Si 0.784 -2.147 3.038", "Si 0.953 -3.687 1.281", "Si 0.290 -2.600 -0.688", "Si -1.952 -1.947 -0.493", "Si -2.244 -0.579 1.387", "Si -1.046 1.431 1.140", "Si 1.122 1.109 0.297", "Si 1.828 -0.145 2.370", "Si 1.672 -0.736 -1.070", "O 0.794 2.067 -1.315", "O 0.556 3.484 -1.050", "O 2.738 2.399 -3.193", "O -1.896 3.813 -2.297", "O -1.189 1.263 -3.007", "H -2.287 -2.983 3.481", "H -1.757 -0.874 4.494", "H 1.315 -2.770 4.291", "H 2.360 -4.157 1.120", "H 0.112 -4.897 1.515", "H 0.420 -3.536 -1.846", "H -2.826 -3.152 -0.395", "H -2.374 -1.211 -1.723", "H -3.699 -0.266 1.525", "H -1.901 2.338 0.320", "H -0.973 2.050 2.498", "H 2.160 2.118 0.680", "H 1.729 0.745 3.580", "H 3.293 -0.489 2.326", "H 3.070 -1.151 -0.747", "H 1.655 -0.478 -2.541", "H -0.331 3.636 -1.466", "H 2.898 1.533 -3.596", "H 2.042 2.228 -2.510", "H -1.832 4.405 -3.062", "H -1.828 2.901 -2.671", "H -0.449 1.456 -2.377", "H -1.702 0.554 -2.589"]}, "run_times": ["search by a learned potential (OrbMol-v2) plus a model of solvation (38 atoms): 924 s on 32 vCPUs (AMD EPYC).", "convergence of saddles, with the descents to their ends, by B3LYP-D4 in C-PCM water, in PySCF, 4 runs (38 atoms): 1,569 to 2,984 s each on 16 vCPUs (AMD EPYC, Intel Xeon).", "relaxation of the lowest candidates by B3LYP-D4 in C-PCM water, in PySCF, 6 runs (26 to 38 atoms): 52 to 1,520 s each on 16 vCPUs (AMD EPYC, Intel Xeon).", "vibrations by B3LYP-D4 in C-PCM water, in PySCF, 14 runs (26 to 38 atoms): 543 to 1,914 s each on 32 vCPUs (AMD EPYC, Intel Xeon).", "search by a learned potential (OrbMol-v2) plus a model of solvation, 3 runs (12 to 27 atoms): 37 to 329 s each on 16 vCPUs (AMD EPYC, Intel Xeon).", "relaxation of the lowest candidates by B3LYP-D4 in C-PCM water, in PySCF, 3 runs (3 to 12 atoms): 17 to 139 s each on 4 vCPUs (AMD EPYC).", "vibrations by B3LYP-D4 in C-PCM water, in PySCF, 3 runs (3 to 12 atoms): 7 to 170 s each on 4 vCPUs (AMD EPYC).", "search by a learned potential (OrbMol-v2) plus a model of solvation, 2 runs (3 to 4 atoms): 10 to 60 s each on 4 vCPUs (AMD EPYC).", "def2-TZVPD single points in PySCF, in four functionals in SMD water, and in ωB97M-V also in C-PCM and a vacuum, 6 runs (38 atoms): 782 to 1,400 s each on 16 vCPUs (AMD EPYC).", "def2-TZVPD single points in PySCF, in four functionals in SMD water, and in ωB97M-V also in C-PCM and a vacuum, 4 runs (3 to 26 atoms): 18 to 874 s each on 4 vCPUs (AMD EPYC, Intel Xeon).", "def2-TZVPD single points in PySCF, in four functionals in SMD water, and in ωB97M-V also in C-PCM and a vacuum (27 atoms): 681 s on 8 vCPUs (Intel Xeon)."]}